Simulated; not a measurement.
{"material": "amorphous SiO₂/largely crystalline HfO₂ with an oxide layer of 75% W and 25% Nb", "family": "dipole layers between amorphous silica and largely crystalline hafnia", "design": {"dopant": "W", "codopant": "Nb", "share": 25}, "added_cations_1e14_per_cm2": {"Nb": 1.81, "W": 5.44}, "method": "Learned potentials made this structure. NEP89 quenched the two films, and PET-MAD relaxed them, and then, with every mass set to 25 u, melted the middle of the stack at 5000 K, held it at 3200 K for 4.5 ps, cooled it to 1400 K in 9 ps and then to 100 K, and relaxed it. r²SCAN at 500 eV (PAW, Γ point, dipole correction) then relaxed it for up to 12 steps, towards 0.12 eV/Å. Atoms tagged 0 stayed where the potentials put them, and those tagged 2 moved as one body. The undoped stacks' and crystalline oxides' values were calculated beforehand in the DFT code, with the same PAW files. A threshold shift is the vacuum step of a blank, which is the same stack with a layer of HfO₂, less this stack's.", "check_against_measurements": "This method missed its check: for six elements, differences between mean shifts were 0.32 V off, where 0.25 was allowed and predicting no change gives 0.44. That supports a large change's direction, and not its size. The other quantities are unchecked. No measured shift was compared for Nb. No measured shift was compared for W.", "limits": "There is no silicon channel, gate metal or fixed charge, and the layer was put at the interface by hand. The potentials have no explicit long-range electrostatics. PET-MAD's energies favour large dipoles more than r²SCAN's do, so it probably exaggerates differences between layers. The slab's free faces can set its gap. The melt's height is fixed by an assumed volume for each oxide, which the added thickness mostly repeats.", "note": "This is one small glass. Its step scatters from glass to glass by 0.6 to 1.2 V, depending on the layer, so only the mean of many is a prediction. A state's shares are as the DFT code divides it among the atoms, and another division would give other shares.", "zero_of_the_shifts": "The blank only adds HfO₂ to HfO₂, which should shift nothing, yet its vacuum step lies 0.26 ± 0.05 V from that of the stack with no layer, for an unknown cause. So the zero of these shifts is unsure by about that much, and those from the blank were mostly more negative than the measured ones. This layer's mean shift is negative from the blank and positive from the stack with no layer, so the calculation doesn't show which way it moves a threshold.", "threshold_shift_of_all_cells_V": {"mean": -0.154, "standard_error": 0.077, "cells": 127, "mean_from_the_stack_with_no_layer": 0.11}, "r2SCAN": {"vacuum_step_hafnia_less_silica_eV": -1.714, "slab_gap_eV": 3.305, "highest_filled_state_shares": {"O": 0.96, "Si": 0.0, "Hf": 0.02, "W": 0.02, "Nb": 0.0}, "lowest_empty_state_shares": {"O": 0.31, "Si": 0.0, "Hf": 0.07, "W": 0.12, "Nb": 0.5}, "threshold_shift_V": -0.14, "largest_force_left_eV_per_angstrom": 0.32, "dopants": {"Nb": {"effective_coordination_number": 5.23, "oxygen_bond_angstrom": 1.963, "share_of_its_oxygens_on_Si": 0.0, "share_of_its_oxygens_on_Hf": 0.83}, "W": {"effective_coordination_number": 4.25, "oxygen_bond_angstrom": 1.818, "share_of_its_oxygens_on_Si": 0.08, "share_of_its_oxygens_on_Hf": 0.62}}, "Si_O_Si_bridges": 47, "oxygens_on_one_Si": 2, "O_O_bonds": 0}, "structure_from_the_learned_potentials": {"cell_angstrom": [10.5, 10.5, 31.0], "elements": "O O O O O O O O O O Si O O Si O Si O Si Si Si O O Si O Si Si O O O O O O O O O Si Si Si Si O O O O Si Si Si Si O O O O O O Si O Si Si Si O Si Si O O O Si O O O O O O O Hf O O Hf O O O Hf Hf O Hf O Hf Hf Hf Hf O Hf O O Hf O O O Hf Hf Hf O O O O O O O O O O O O Hf Hf O Hf Hf O O O Hf O O Hf O O O O O Hf O O O O O O Hf O O Hf O O O O Hf O O O O O O O O O O O O O O O W O O W O O W O O W O Nb W W Nb O", "tags": "0000001010011001100101110011100000010111111100110101001010111010101111111112112222111122112121221122222111122212112212111111212121221221221122221111111111111111111111111111111", "positions_angstrom": [[5.554, 1.892, 6.468], [6.562, 4.452, 5.96], [10.26, 9.547, 7.905], [0.335, 1.472, 9.024], [4.855, 10.169, 7.832], [3.696, 0.195, 5.492], [9.677, 4.397, 11.582], [0.95, 10.071, 5.578], [1.45, 8.497, 12.516], [6.982, 8.707, 7.933], [5.445, 3.518, 6.762], [3.525, 7.531, 13.753], [4.675, 0.912, 11.73], [2.313, 3.588, 6.396], [0.058, 5.784, 8.171], [3.639, 6.909, 9.764], [0.079, 5.971, 13.414], [0.138, 5.9, 6.556], [1.889, 1.726, 8.628], [5.138, 7.738, 13.634], [4.656, 7.613, 8.737], [2.156, 6.895, 9.109], [2.628, 7.385, 12.412], [7.88, 3.607, 9.837], [2.177, 0.62, 5.952], [10.296, 10.442, 9.234], [7.18, 4.202, 12.3], [2.07, 0.628, 12.152], [8.776, 2.031, 11.798], [8.821, 9.131, 5.875], [3.919, 3.954, 6.304], [5.776, 3.847, 8.352], [0.394, 7.495, 6.206], [2.238, 0.575, 7.56], [6.264, 9.827, 5.692], [5.728, 10.159, 11.693], [7.304, 8.705, 6.32], [3.206, 1.558, 11.418], [0.892, 5.957, 9.525], [9.678, 3.704, 14.625], [8.872, 0.046, 9.997], [6.519, 5.769, 10.355], [3.547, 7.807, 11.125], [2.764, 4.626, 11.143], [7.601, 5.665, 6.402], [6.919, 4.729, 9.156], [8.718, 0.447, 11.576], [5.382, 9.125, 12.884], [7.612, 5.646, 8.024], [3.926, 5.357, 10.234], [9.173, 5.46, 5.955], [9.987, 10.294, 12.376], [2.057, 3.175, 7.943], [10.387, 9.056, 6.363], [0.869, 9.735, 10.245], [5.102, 0.3, 6.348], [6.918, 5.775, 11.945], [5.566, 8.991, 8.698], [1.471, 4.559, 10.154], [0.994, 9.918, 11.854], [8.359, 3.501, 11.393], [7.103, 7.134, 5.865], [5.812, 6.49, 12.868], [1.957, 2.213, 5.529], [9.804, 5.951, 11.993], [1.336, 4.87, 6.046], [5.748, 9.487, 10.221], [8.315, 6.596, 12.142], [1.119, 7.863, 18.112], [0.045, 6.67, 10.728], [2.929, 1.534, 9.831], [7.249, 0.04, 12.067], [2.997, 0.373, 21.352], [6.243, 3.935, 20.715], [9.943, 9.812, 19.523], [1.307, 7.272, 23.976], [7.323, 3.999, 18.28], [6.31, 1.576, 19.67], [8.307, 5.906, 25.452], [10.057, 4.607, 25.081], [4.81, 2.022, 23.979], [4.81, 5.903, 25.448], [10.131, 0.63, 21.258], [3.048, 9.383, 19.838], [10.016, 0.568, 17.89], [8.003, 3.201, 20.058], [6.555, 9.855, 25.078], [6.56, 4.61, 25.079], [8.283, 7.086, 21.844], [6.558, 0.311, 21.346], [6.556, 8.383, 23.686], [1.336, 1.604, 21.891], [1.306, 2.021, 23.98], [8.372, 9.802, 21.536], [1.306, 8.712, 25.501], [8.305, 0.654, 25.455], [4.847, 8.211, 20.155], [8.297, 8.318, 20.122], [10.055, 9.857, 25.079], [3.058, 3.132, 23.694], [10.057, 3.133, 23.693], [8.304, 8.712, 25.498], [4.811, 3.463, 25.505], [6.628, 6.991, 19.914], [8.408, 1.6, 18.714], [4.816, 6.846, 21.804], [2.873, 2.079, 16.233], [4.804, 0.653, 25.451], [10.057, 8.382, 23.689], [3.057, 8.384, 23.689], [10.144, 7.233, 20.094], [8.307, 7.271, 23.974], [2.823, 5.642, 21.455], [0.125, 2.008, 19.514], [4.806, 7.271, 23.974], [3.058, 4.607, 25.081], [10.183, 6.916, 15.606], [1.308, 5.902, 25.449], [3.192, 1.43, 19.617], [6.658, 5.746, 21.442], [8.34, 1.814, 21.644], [8.672, 7.782, 18.0], [3.489, 4.134, 16.56], [4.474, 2.811, 17.943], [8.308, 3.464, 25.505], [6.566, 9.466, 19.771], [10.054, 5.854, 23.493], [3.82, 4.533, 20.293], [8.307, 2.02, 23.98], [1.2, 4.551, 21.408], [1.306, 3.46, 25.508], [3.05, 0.605, 23.494], [7.476, 5.317, 15.783], [3.057, 5.856, 23.494], [10.053, 0.604, 23.495], [10.084, 5.64, 21.373], [4.807, 8.711, 25.502], [6.554, 0.605, 23.494], [4.632, 2.853, 19.963], [1.308, 7.118, 21.87], [1.304, 0.652, 25.453], [6.559, 5.855, 23.491], [6.56, 3.134, 23.691], [3.056, 9.858, 25.079], [10.353, 4.909, 17.01], [1.545, 0.348, 17.879], [7.917, 10.318, 17.127], [8.399, 4.574, 21.583], [5.064, 3.796, 15.423], [2.897, 7.017, 19.959], [1.829, 4.426, 15.177], [4.808, 7.965, 18.091], [10.383, 2.364, 16.965], [2.009, 3.923, 18.22], [4.713, 1.753, 21.796], [1.183, 9.667, 21.428], [5.492, 7.801, 15.234], [5.113, 5.331, 17.388], [3.141, 3.175, 11.776], [10.162, 7.924, 17.065], [9.711, 4.433, 19.514], [4.825, 9.689, 21.599], [6.432, 4.3, 16.675], [5.141, 0.232, 17.592], [6.861, 2.258, 16.475], [0.292, 3.542, 18.274], [3.233, 9.351, 16.372], [3.029, 6.405, 16.421], [6.801, 1.016, 17.741], [10.228, 9.566, 16.426], [3.246, 0.962, 17.59], [0.154, 5.014, 15.078], [4.098, 7.824, 16.5], [1.408, 8.232, 20.146], [2.389, 5.772, 12.26]]}, "structure_after_r2SCAN": {"cell_angstrom": [10.5, 10.5, 31.0], "elements": "O O O O O O O O O O Si O O Si O Si O Si Si Si O O Si O Si Si O O O O O O O O O Si Si Si Si O O O O Si Si Si Si O O O O O O Si O Si Si Si O Si Si O O O Si O O O O O O O Hf O O Hf O O O Hf Hf O Hf O Hf Hf Hf Hf O Hf O O Hf O O O Hf Hf Hf O O O O O O O O O O O O Hf Hf O Hf Hf O O O Hf O O Hf O O O O O Hf O O O O O O Hf O O Hf O O O O Hf O O O O O O O O O O O O O O O W O O W O O W O O W O Nb W W Nb O", "tags": "0000001010011001100101110011100000010111111100110101001010111010101111111112112222111122112121221122222111122212112212111111212121221221221122221111111111111111111111111111111", "positions_angstrom": [[5.554, 1.892, 6.468], [6.562, 4.452, 5.96], [10.26, 9.547, 7.905], [0.335, 1.472, 9.024], [4.855, 10.169, 7.832], [3.696, 0.195, 5.492], [9.687, 4.52, 11.74], [0.95, 10.071, 5.578], [1.467, 8.57, 12.533], [6.982, 8.707, 7.933], [5.445, 3.518, 6.762], [3.532, 7.534, 13.738], [4.672, 0.973, 11.695], [2.313, 3.588, 6.396], [0.058, 5.784, 8.171], [3.622, 6.93, 9.764], [-0.054, 6.418, 13.399], [0.138, 5.9, 6.556], [1.889, 1.726, 8.628], [5.126, 7.82, 13.626], [4.656, 7.613, 8.737], [2.15, 6.914, 9.086], [2.614, 7.43, 12.412], [7.949, 3.696, 9.874], [2.177, 0.62, 5.952], [10.296, 10.442, 9.234], [7.179, 4.287, 12.309], [2.057, 0.684, 12.146], [8.805, 2.108, 11.804], [8.821, 9.131, 5.875], [3.919, 3.954, 6.304], [5.776, 3.847, 8.352], [0.394, 7.495, 6.206], [2.238, 0.575, 7.56], [6.264, 9.827, 5.692], [5.724, 10.221, 11.664], [7.304, 8.705, 6.32], [3.195, 1.606, 11.418], [0.884, 5.991, 9.516], [9.694, 4.229, 14.768], [8.873, 0.092, 9.996], [6.435, 5.764, 10.327], [3.52, 7.836, 11.114], [2.711, 4.665, 11.164], [7.601, 5.665, 6.402], [6.919, 4.729, 9.156], [8.719, 0.52, 11.566], [5.345, 9.192, 12.841], [7.612, 5.646, 8.024], [3.88, 5.383, 10.262], [9.173, 5.46, 5.955], [9.979, 10.354, 12.371], [2.057, 3.175, 7.943], [10.387, 9.056, 6.363], [0.863, 9.746, 10.254], [5.102, 0.3, 6.348], [6.862, 5.841, 11.904], [5.566, 8.991, 8.698], [1.427, 4.591, 10.164], [0.988, 9.97, 11.859], [8.396, 3.597, 11.444], [7.103, 7.134, 5.865], [5.792, 6.56, 12.86], [1.957, 2.213, 5.529], [9.744, 6.12, 11.964], [1.336, 4.87, 6.046], [5.756, 9.513, 10.21], [8.234, 6.71, 12.006], [1.096, 8.698, 18.18], [0.015, 6.742, 10.676], [2.926, 1.566, 9.832], [7.239, 0.129, 12.043], [2.969, 1.325, 21.478], [6.214, 4.964, 20.708], [10.02, 10.606, 19.639], [1.278, 8.252, 24.067], [7.432, 4.807, 18.3], [6.236, 2.56, 19.823], [8.278, 6.886, 25.543], [10.028, 5.587, 25.172], [4.78, 3.003, 24.07], [4.78, 6.884, 25.539], [10.126, 1.58, 21.325], [3.022, 10.383, 19.938], [10.001, 1.319, 17.963], [7.952, 4.102, 20.14], [6.526, 10.836, 25.169], [6.531, 5.59, 25.17], [8.267, 8.043, 21.928], [6.562, 1.277, 21.442], [6.526, 9.363, 23.777], [1.299, 2.565, 21.999], [1.277, 3.001, 24.071], [8.335, 10.731, 21.565], [1.277, 9.692, 25.592], [8.276, 1.634, 25.546], [4.793, 9.189, 20.139], [8.319, 9.238, 20.162], [10.026, 10.838, 25.17], [3.029, 4.113, 23.786], [10.028, 4.113, 23.784], [8.275, 9.693, 25.589], [4.781, 4.443, 25.596], [6.621, 8.025, 20.012], [8.344, 2.265, 18.927], [4.785, 7.839, 21.861], [2.842, 2.867, 16.359], [4.774, 1.634, 25.542], [10.028, 9.363, 23.78], [3.028, 9.364, 23.78], [10.116, 8.106, 20.181], [8.277, 8.251, 24.065], [2.805, 6.675, 21.539], [0.094, 2.767, 19.6], [4.777, 8.252, 24.065], [3.029, 5.587, 25.172], [10.282, 7.62, 15.617], [1.279, 6.882, 25.54], [3.063, 2.476, 19.818], [6.632, 6.743, 21.522], [8.299, 2.764, 21.767], [8.751, 8.539, 18.041], [3.471, 4.839, 16.575], [4.409, 3.765, 18.107], [8.279, 4.444, 25.596], [6.596, 10.535, 19.683], [10.025, 6.834, 23.584], [3.772, 5.553, 20.366], [8.278, 3.001, 24.072], [1.208, 5.541, 21.583], [1.277, 4.441, 25.6], [3.02, 1.585, 23.585], [7.58, 5.744, 15.669], [3.028, 6.836, 23.586], [10.024, 1.585, 23.587], [10.056, 6.546, 21.482], [4.777, 9.692, 25.593], [6.525, 1.586, 23.586], [4.574, 3.859, 20.112], [1.279, 8.126, 21.949], [1.275, 1.633, 25.544], [6.53, 6.836, 23.582], [6.531, 4.114, 23.783], [3.026, 10.839, 25.17], [10.245, 5.627, 17.078], [1.569, 1.077, 17.94], [7.889, 10.967, 17.307], [8.339, 5.523, 21.648], [5.076, 4.407, 15.512], [2.854, 8.023, 20.019], [1.755, 5.1, 15.224], [4.792, 8.746, 18.148], [10.293, 3.088, 17.08], [1.938, 4.636, 18.274], [4.672, 2.748, 21.92], [1.162, 10.638, 21.522], [5.527, 7.979, 15.202], [5.26, 6.177, 17.294], [3.102, 3.215, 11.791], [10.205, 8.689, 17.052], [9.748, 5.22, 19.667], [4.862, 10.659, 21.622], [6.468, 4.952, 16.706], [4.913, 1.027, 17.801], [6.735, 2.869, 16.85], [0.213, 4.342, 18.333], [3.3, 9.536, 16.013], [2.948, 6.901, 16.65], [6.734, 1.557, 18.056], [10.202, 10.355, 16.457], [3.189, 1.945, 17.88], [0.074, 5.633, 15.118], [4.2, 8.186, 16.549], [1.341, 9.204, 20.212], [2.303, 5.825, 12.262]]}, "run_times": ["melt and quench of 2 cells with the learned potential PET-MAD, 64 runs (175 atoms): 2,221 to 6,387 s each on 4 vCPUs (AMD EPYC, Intel Xeon).", "r²SCAN relaxation, 128 runs (175 atoms): 112 to 1,471 s each on 16 vCPUs (AMD EPYC, Intel Xeon).", "HSE06 single point, 4 runs (175 atoms): 628 to 1,194 s each on 16 vCPUs (AMD EPYC, Intel Xeon)."]}